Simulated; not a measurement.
{"formula": "YSc2GeC", "space_group": "P4/mmm", "property": "electric field gradients and quadrupole couplings", "method": {"name": "r²SCAN", "program": "dft", "known_error": "In our tests on 74 crystals, 83 quadrupole couplings of various elements lay typically 10% from the measured ones, and within 25% four times in five, though small ones can be far off."}, "notes": ["The gradients are for atoms at rest. Vzz is the tensor's principal value of largest size. A coupling is the size of eQVzz/h, for the isotope's tabulated quadrupole moment Q (Stone, IAEA, INDC(NDS)-0833, 2021)."], "caution": "Some of these results are doubtful; see the notes after them.", "values": {"sites": {"Y": {"Vzz_1e21_V_per_m2": -21.9, "asymmetry": 0.0}, "Sc": {"Vzz_1e21_V_per_m2": -13.4, "asymmetry": 0.0, "Vzz_axis": "at right angles to c (towards a neighbouring C)", "isotope": "45Sc", "quadrupole_coupling_size_MHz": 71.1, "highest_NQR_line_MHz": 15.2}, "Ge": {"Vzz_1e21_V_per_m2": 5.08, "asymmetry": 0.0, "isotope": "73Ge", "quadrupole_coupling_size_MHz": 24.1, "highest_NQR_line_MHz": 4.01}, "C": {"Vzz_1e21_V_per_m2": 0.2, "asymmetry": 0.0}}}, "structure": {"cell": {"a": 4.467, "c": 4.783}, "sites": [["Y", "1a", 0, 0, 0], ["Sc", "2e", 0, 0.5, 0.5], ["Ge", "1c", 0.5, 0.5, 0], ["C", "1b", 0, 0, 0.5]], "relaxed_in": "r²SCAN", "starting_structure": "a calculated one from the Alexandria database"}, "ground_state": {"method": "r²SCAN", "program": "dft", "energy_above_hull_meV_per_atom": 109, "magnetic_order": "none"}, "notes_on_the_results": {"notes": ["Among the atoms of Sc, Vzz lies along 2 different directions.", "At Y, Ge and C, a coarser mesh of k-points may change the gradient by up to a quarter, or by 0.04 × 10²¹ V/m² where it is small."]}, "run_times": {"this_property": ["r²SCAN single point with electric field gradients, 2 runs (5 atoms): 16 s (1,800 k-points) and 48 s (3,888 k-points) on 4 vCPUs (Intel Xeon)."]}}